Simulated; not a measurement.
{"formula": "Ba2As6O11", "space_group": "P-1", "property": "effective masses", "method": {"name": "r²SCAN without spin–orbit coupling or phonons, as the bare bands' conductivity masses, averaged over each edge's carriers at 300 K", "program": "The DFT code and BoltzTraP2 26.3.1"}, "notes": ["A carrier's mass is the harmonic mean over directions.", "The distance to the next band is the least at one k-point, among the states within 0.1 eV of the edge.", "Coordinates of k are in the reciprocal axes of the conventional cell.", "The remaining notes are on the crystal's structure and ground state.", "The gap in r²SCAN is typically 20 to 30% too narrow, by our tests."], "caution": "Some of these results are doubtful; see the notes after them.", "structure": {"cell": {"a": 8.344, "b": 9.099, "c": 9.373, "alpha": 73.74, "beta": 72.8, "gamma": 76.1}, "sites": [["Ba", "2i", 0.031, 0.4399, 0.2751], ["Ba", "2i", 0.4585, 0.5784, 0.2311], ["As", "2i", 0.099, 0.8951, 0.308], ["As", "2i", 0.1887, 0.1781, 0.9315], ["As", "2i", 0.2006, 0.735, 0.937], ["As", "2i", 0.2951, 0.2597, 0.5684], ["As", "2i", 0.3045, 0.828, 0.5689], ["As", "2i", 0.4172, 0.0912, 0.1827], ["O", "2i", 0.0163, 0.3158, 0.0154], ["O", "2i", 0.1038, 0.7379, 0.2429], ["O", "2i", 0.1504, 0.7874, 0.4942], ["O", "2i", 0.2065, 0.4358, 0.4795], ["O", "2i", 0.2518, 0.6858, 0.744], ["O", "2i", 0.2571, 0.3164, 0.7576], ["O", "2i", 0.2845, 0.193, 0.3095], ["O", "2i", 0.3061, 0.5623, 0.0166], ["O", "2i", 0.3199, 0.921, 0.2136], ["O", "2i", 0.3473, 0.2064, 0.0084], ["O", "2i", 0.4839, 0.6947, 0.4888]], "relaxed_in": "r²SCAN", "starting_structure": "a calculated one from the Materials Project"}, "values": {"electron_mass_mₑ": 3.6, "electron_masses_by_direction_mₑ": {"at 9° from the normal to the bc plane": 1.7, "at 2° from c": 4.8, "normal to the ac plane": 49}, "electron_density_of_states_mass_mₑ": 5.0, "effective_density_of_conduction_states_at_300_K_per_cm3": 2.8e+20, "conduction_bottom_at": "zone-boundary point k = (0, 0, 0.5)", "distance_to_the_next_conduction_band_eV": 0.18, "hole_mass_mₑ": 6.7, "hole_masses_by_direction_mₑ": {"at 16° from [11−1]": 4.4, "at 14° from [1−11]": 5.4, "at 12° from [1−1−1]": 31}, "hole_density_of_states_mass_mₑ": 6.1, "effective_density_of_valence_states_at_300_K_per_cm3": 3.8e+20, "valence_top_at": "zone-boundary point k = (0.5, 0, 0.5)", "distance_to_the_next_valence_band_eV": 0.0}, "ground_state": {"method": "r²SCAN", "program": "dft", "energy_above_hull_meV_per_atom": 0, "magnetic_order": "none"}, "notes_on_the_results": {"on_the_method": {"known_error": "We have no test on bands as narrow as its electrons' and holes', whose masses depend strongly on the functional, and whose real carriers often hop as small polarons."}}, "run_times": {"this_property": ["r²SCAN single point with band energies, 5 runs (38 atoms, 18 k-points): from 14 s (bands at 42 k-points) to 3.9 min (bands at 291 k-points) on 16 vCPUs, summing to 8.4 min.", "BoltzTraP2, band interpolation and Boltzmann transport (38 atoms, 10 bands, 562 irreducible k-points): 6 s on 4 vCPUs (AMD EPYC).", "Together these used 2.3 vCPU-hours."]}}